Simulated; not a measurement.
{"formula": "CaLaMnNbO6", "space_group": "Pc", "property": "magnetic ground state among collinear orders", "method": {"name": "r²SCAN+U (U = 1.7 eV on Mn)", "program": "dft", "known_error": "On oxides and halides with a U in our tests, it told rightly whether a magnet has a net moment or is an antiferromagnet in 158 of 184, missed measured ordered moments by 0.3 μB on average, and gave an order to 10 of 11 that really have none. Its competing phases and elements may have used any of our builds. Put on one zero, their energies agreed within 0.13 meV per atom in nine of ten, but about one magnetic run in fifty ended in another state."}, "notes": ["The moments are spins alone, and a site's is that within a sphere whose radius is about 0.4 of its atom's shortest bond.", "A label such as O1 counts that element's sites, in the structure's order.", "In our tests on oxides of divalent Mn or Ni, the gap in r²SCAN with a U was mostly too narrow, by up to 1.8 eV."], "caution": "Some of these results are doubtful; see the notes after them.", "values": {"magnetic_order": "antiferromagnetic", "kind_of_order_is_decided_in_this_method": true, "net_moment_μB_per_formula_unit": 0.0, "site_moments_μB": {"Mn": [3.98, -3.98], "O1": [0.05, -0.05]}, "list_of_orders": [{"order": "the ground state's order (spins opposed in none of the Mn–Mn pairs at 5.28 Å, all at 5.33 Å, all at 6.05 Å, all at 6.10 Å and none at 6.14 Å)", "energy_meV_per_magnetic_atom": -4.2}, {"order": "spins opposed in all of the Mn–Mn pairs at 5.28 Å, none at 5.33 Å, all at 6.05 Å, none at 6.10 Å and all at 6.14 Å", "energy_meV_per_magnetic_atom": -4.1}, {"order": "spins opposed in none of the Mn–Mn pairs at 5.28 Å, all at 5.33 Å, all at 6.05 Å, none at 6.10 Å and all at 6.14 Å", "energy_meV_per_magnetic_atom": -3.7}, {"order": "spins opposed in all of the Mn–Mn pairs at 5.28 Å, none at 5.33 Å, all at 6.05 Å, all at 6.10 Å and none at 6.14 Å", "energy_meV_per_magnetic_atom": -3.6}, {"order": "parallel spins", "energy_meV_per_magnetic_atom": 0}]}, "structure": {"cell": {"a": 6.045, "b": 6.23, "c": 9.45, "beta": 129.16}, "sites": [["Ca", "2a", 0, 0.1552, 0], ["La", "2a", 0.4985, 0.1495, 0.4985], ["Mn", "2a", 0.2357, 0.3102, 0.7517], ["Nb", "2a", 0.8103, 0.3007, 0.2485], ["O", "2a", 0.0195, 0.0548, 0.7564], ["O", "2a", 0.1034, 0.2274, 0.5031], ["O", "2a", 0.1359, 0.3812, 0.2483], ["O", "2a", 0.5413, 0.1103, 0.2378], ["O", "2a", 0.6109, 0.2273, 0.9927], ["O", "2a", 0.6988, 0.424, 0.7496]], "relaxed_in": "r²SCAN+U (U = 1.7 eV on Mn)", "starting_structure": "a calculated one from the Alexandria database"}, "ground_state": {"method": "r²SCAN+U", "program": "dft", "energy_above_hull_meV_per_atom": 50}, "notes_on_the_results": {"notes": ["By their coarse meshes of k-points, the list's energies can be several meV off.", "The crystal lies 50 meV per atom above another structure of this formula, one from the Materials Project in space group Pc too but with its atoms arranged differently.", "Spins are parallel out to 5.28 Å, and opposed in all of the Mn–Mn pairs at 5.33 Å and in all at 6.05 Å. The spins form (110) layers 1.4 to 2.3 Å apart, two up and two down.", "This is the lowest state found from 12 collinear starts. The list's distances and energies, per Mn, are from rougher runs with fewer k-points, on the structure relaxed from parallel spins. With the full k-points, and relaxed only where that promised a gain, this state lies 4.2 meV per Mn below parallel spins. Relaxing this order promised next to no gain, so its structure is the one to which the parallel start relaxed. The list leaves out further states, from −3.3 up."]}}